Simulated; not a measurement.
{"formula": "Rb3Pb2PaS6", "space_group": "C2/m", "property": "orbital make-up of the electronic states", "method": {"name": "r²SCAN+rVV10, with Löwdin's projections of the states", "program": "our DFT code", "known_error": "In our tests on 61 crystals, our DFT code and VASP agreed within 0.05 eV on a centre and 1 point on a share nine times in ten, but another choice of orbitals often changes a share by 10 to 60% of itself, and typically moves a centre by 0.1 eV, or by 0.3 for an early metal's d and 0.7 for a metal's p."}, "notes": ["Our DFT code projects the states on free atoms' orbitals, made orthogonal by Löwdin's method, and our own script averages over energy, so counts and shares are approximate.", "A shell's centre is the mean energy of the middle 80% of its filled states, over all its element's atoms, and its marks are the means around their 10% and 90% points. Its count includes its share of the bonds, so a formally empty shell has one too.", "Energies are from the valence-band top, and states are counted down to −12 eV, or −17 for Rb 4p, Pb 6s, Pb 6p, Pa 6d and S 3p. A shell may have gaps between its marks, so its centre is a mean and needn't be a level. Weight in a distant band can pull a mark far out, and the centre too.", "In reality the 5f states of Pa are much changed by spin–orbit coupling and by correlation, which are left out, so their figures are only a rough guide.", "The shares of the highest filled and the lowest empty state are means over any states that are degenerate with them. Those within 0.3 eV can differ, since a flatter band nearby can outweigh that state.", "The rest of the states lies in shells that aren't named, such as most elements' outer s, or in no orbital, as between the atoms. Most metals' empty p shells aren't projected on, so their neighbours' counts and shares take in part of that weight.", "The d shell of Pa is wide enough to take in part of the neighbours' states, so its weight in the filled states can be too high.", "These states are calculated without spin–orbit coupling, which would split Pb 6p and Rb 4p.", "The remaining notes are on the crystal's structure and ground state.", "Few compounds of Pa have been made, so a missing competing phase is likelier than usual.", "Without spin–orbit coupling, the gap in r²SCAN+rVV10 of a compound of Pb, Bi or Po can be far wider than the real one, as it is in PbTe and Bi₂Te₃.", "With spin–orbit coupling a gap in r²SCAN+rVV10 is usually too narrow, so it needn't be nearer the real one than the gap without."], "structure": {"cell": {"a": 7.348, "b": 12.677, "c": 7.87, "beta": 107.94}, "sites": [["Rb", "2a", 0, 0, 0], ["Rb", "4g", 0, 0.3226, 0], ["Pb", "4h", 0, 0.1653, 0.5], ["Pa", "2d", 0, 0.5, 0.5], ["S", "4i", 0.2673, 0, 0.703], ["S", "8j", 0.2171, 0.3487, 0.6987]], "relaxed_in": "r²SCAN+rVV10", "starting_structure": "a calculated one from the Alexandria database"}, "values": {"filled_shells": {"Rb 4p": {"electrons_per_atom": 6.0, "centre_eV": -10.47, "lower_mark_eV": -11.0, "upper_mark_eV": -10.2}, "Pb 6s": {"electrons_per_atom": 1.9, "centre_eV": -6.33, "lower_mark_eV": -8.8, "upper_mark_eV": -0.5}, "Pb 6p": {"electrons_per_atom": 1.5, "centre_eV": null, "lower_mark_eV": null, "upper_mark_eV": -1.6}, "Pa 6d": {"electrons_per_atom": 2.7, "centre_eV": null, "lower_mark_eV": null, "upper_mark_eV": -0.9}, "Pa 5f": {"electrons_per_atom": 1.6, "centre_eV": -1.16, "lower_mark_eV": -3.4, "upper_mark_eV": -0.3}, "S 3p": {"electrons_per_atom": 4.7, "centre_eV": -1.69, "lower_mark_eV": -3.2, "upper_mark_eV": -0.7}}, "shares_within_0.3_eV_of_the_valence_band_top_percent": {"S 3p": 65, "Pb 6s": 17, "Pa 5f": 12, "Pa 6d": 3, "Pb 6p": 1, "the rest": 2}, "shares_within_0.3_eV_of_the_conduction_band_bottom_percent": {"Pa 5f": 92, "Pb 6p": 4, "S 3p": 2, "the rest": 2}, "shares_of_the_highest_filled_state_percent": {"S 3p": 67, "Pb 6s": 17, "Pa 5f": 14, "the rest": 2}, "shares_of_the_lowest_empty_state_percent": {"Pa 5f": 94, "Pb 6p": 4, "the rest": 2}}, "ground_state": {"method": "r²SCAN+rVV10", "program": "our DFT code", "energy_above_hull_meV_per_atom": 0, "magnetic_order": "none"}, "notes_on_the_results": {"notes": ["Part of Pb 6p lies far down, among the s bands, which pull its lower mark down to −11.6 eV, and can pull its centre too, which comes out at −3.54 eV, so neither is given as a value.", "Part of Pa 6d lies far down, among the s bands, which pull its lower mark down to −11.9 eV, and can pull its centre too, which comes out at −4.17 eV, so neither is given as a value.", "The highest energy at which Rb 4p holds most of the states is −9.95 eV, and the next band begins 2.50 eV above that."]}, "run_times": {"this_property": ["Our DFT code, r²SCAN+rVV10 single point with density of states (12 atoms, 4×4×4 k-mesh, 648-point k-mesh for the density of states): 41 s on 16 vCPUs (Intel Xeon)."]}}